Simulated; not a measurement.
{"formula": "Sc5Ga2Si", "space_group": "I4/mcm", "property": "relaxed structure and formation energy", "method": {"name": "r²SCAN", "program": "dft", "known_error": "On alloys and other crystals with few anions or none in our tests, it missed measured formation enthalpies by 0.05 eV per atom and volumes by 1.5% on average. Its competing phases and elements may have used any of our builds. Put on one zero, their energies agreed within 0.13 meV per atom in nine of ten, but about one magnetic run in fifty ended in another state."}, "notes": ["A learned potential took the relaxation's first steps, and DFT finished it. No distortion of lower symmetry was looked for, except any that an order of spins or orbitals brings, so the crystal may be unstable against one.", "The hull is built from a list of measured and predicted phases of these elements, in the same method. Most of those were relaxed by a learned potential and then loosely by DFT, which in a few left the potential's cell as it was.", "In our tests the cohesive energies of 22 transition metals missed by 0.4 eV per atom on average, and a compound carries its elements' errors in proportion.", "The states at the Fermi level are averaged over about 0.1 eV.", "A label such as Sc1 counts that element's sites, in the structure's order.", "The formation energy is relative to hcp Sc (ferromagnetic in r²SCAN, unlike the real metal; the moments lower that metal by about 40 meV per Sc atom), α-Ga and diamond Si.", "Our list of phases has no other structure of this formula, so none was compared."], "caution": "Some of these results are doubtful; see the notes after them.", "values": {"formation_energy_eV_per_atom": -0.625, "energy_above_hull_meV_per_atom": 49, "cohesive_energy_eV_per_atom": 4.44, "band_gap_eV": 0.0, "states_at_fermi_level_per_eV_per_atom": 0.81, "unenhanced_sommerfeld_coefficient_mJ_per_K2_per_mol_of_atoms": 1.91, "density_g_per_cm3": 4.01, "volume_Å3_per_atom": 20.29, "magnetic_order": "ferromagnetic", "kind_of_order_is_decided_in_this_method": false, "net_moment_μB_per_formula_unit": 0.92, "dimensions_of_bonding": 3, "is_polar": false, "nearest_neighbours_Å": {"Ga–Ga": 2.62, "Sc–Ga": 2.82, "Sc–Si": 2.97}, "neighbours": {"Sc1": "4 Ga at 2.82 Å, 2 Si at 3.14 Å and 8 Sc at 3.28 Å", "Sc2": "3 Ga (1 at 2.82 and 2 at 2.84 Å), 2 Si at 2.97 Å and 6 Sc at 3.07 to 3.47 Å", "Ga": "1 Ga at 2.62 Å and 8 Sc (4 at 2.82 and 4 at 2.84 Å)", "Si": "10 Sc (8 at 2.97 and 2 at 3.14 Å)"}, "lowest_mixture_of_other_formulas": [{"formula": "Sc3Ga2", "space_group": "I4/mcm", "share_of_atoms": 0.417, "formation_energy_eV_per_atom": -0.643, "structure_is_from": "the Materials Project"}, {"formula": "Sc5Si3", "space_group": "P6_3/mcm", "share_of_atoms": 0.333, "formation_energy_eV_per_atom": -0.81, "structure_is_from": "the Materials Project"}, {"formula": "Sc2Ga", "space_group": "P6_3/mmc", "share_of_atoms": 0.25, "formation_energy_eV_per_atom": -0.543, "structure_is_by_analogy": true}], "energy_above_that_mixture_meV_per_atom": 49}, "structure": {"cell": {"a": 7.186, "c": 12.574}, "sites": [["Sc", "4c", 0, 0, 0], ["Sc", "16l", 0.1648, 0.6648, 0.1494], ["Ga", "8h", 0.3712, 0.8712, 0], ["Si", "4a", 0, 0, 0.25]], "relaxed_in": "r²SCAN", "before_relaxation": {"source": "a calculated one from the Alexandria database", "space_group": "I4/mcm", "cell": {"a": 7.212, "c": 12.522}, "sites": [["Sc", "4c", 0, 0, 0], ["Sc", "16l", 0.1642, 0.6642, 0.1505], ["Ga", "8h", 0.3701, 0.8701, 0], ["Si", "4a", 0, 0, 0.25]]}}, "notes_on_the_results": {"notes": ["The magnetic order is undecided, since the lowest states are too close to rank with confidence. DFT often gives a metal weak moments that the real one lacks, so this one's may not be real."]}, "run_times": {"relaxation_and_ground_state": ["The learned potential PET-MAD, first guess at the structure, which DFT may not use (16 atoms): 16 s on 4 vCPUs (AMD EPYC).", "r²SCAN single point, 5 runs (16 atoms): from 16 s (128 k-points, light settings) to 48 s (128 k-points, spin-polarised, light settings) on 4 vCPUs, summing to 2.5 min.", "r²SCAN single point, 5 runs (spin-polarised): from 21 s to 48 s (both of those: 16 atoms, 128 k-points, light settings) on 16 vCPUs, summing to 2.8 min.", "r²SCAN relaxation (16 atoms, 5×5×5 k-mesh, spin-polarised, 6 steps): 30 s on 16 vCPUs (AMD EPYC).", "r²SCAN single point with band energies (16 atoms, 288 k-points, bands at 94 k-points, spin-polarised): 40 s on 16 vCPUs (AMD EPYC).", "Together these used 75 vCPU-minutes."]}}